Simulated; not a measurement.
{"formula": "LaRh6GeSb3", "space_group": "P-6m2", "property": "optical response and colour of a metal", "method": {"name": "r²SCAN", "program": "dft", "known_error": "In our tests on 21 metals, its reflectance near 633 nm missed the measured one by 4 percentage points in the median, but by 19 to 28 in copper, TiN and AuAl₂, and in an earlier test by 38 in VN."}, "notes": ["The spectrum is that of independent particles, without local fields or spin–orbit coupling. The free electrons' damping isn't calculated, but taken as 0.1 eV. The transitions between bands are smeared by 0.1 eV, and their lifetimes, which would smooth peaks and dips, are left out.", "A reflectance is a flat surface's at normal incidence, and the colour is that of its mirror reflection in daylight. They and ε are means over polarisations. The film is free-standing and has that mean ε, and the sunlight is AM1.5G. The sphere is far smaller than the wavelength, and a value for a range is a mean over photon energy.", "r²SCAN misplaces the f levels of La, so the transitions from or to them are unreliable.", "The lowest plasmon is taken as the first energy at which ε₁ rises through zero with an ε₂ under 2, or under 5 if that zero is sharp. The strongest peak of energy loss can lie far higher. Over 8 eV ε₁ often grazes zero, so the plasmon can be many eV wide, and another zero could have counted. Its energy hasn't been tested against measurement."], "values": {"unscreened_plasma_energy_of_free_electrons_eV": 3.23, "least_unscreened_plasma_energy_over_polarisations_eV": 3.1, "polarisation_of_plasmon_and_onset": "none, as they are those of the mean ε", "lowest_plasmon_eV": 17.02, "interband_onset_eV": null, "reflectance_percent": {"450 nm": 50, "550 nm": 53, "633 nm": 52, "650 nm": 51}, "permittivity_at_633_nm": {"ε1": 8.5, "ε2": 23}, "interband_ε2": {"0.5 eV": 29, "0.75 eV": 24, "1 eV": 20, "1.25 eV": 21, "1.5 eV": 23, "2 eV": 23, "3 eV": 13, "5 eV": 9.2}, "colour_CIELAB": {"L*": 78, "a*": -4, "b*": 3, "C*": 5}, "sunlight_absorbed_by_an_opaque_piece_percent": 48, "daylight_through_a_10_nm_film_percent": 19, "width_of_hyperbolic_range_eV": 0.0, "absorption_of_a_small_sphere_in_water_um2_per_um3": {"400 to 700 nm": 14, "700 to 1350 nm": 4.7}, "mean_interband_ε2_from_800_to_2500_nm": 23}, "structure": {"cell": {"a": 7.479, "c": 4.024}, "sites": [["La", "1a", 0, 0, 0], ["Rh", "3j", 0.529, 0.471, 0], ["Rh", "3k", 0.207, 0.793, 0.5], ["Ge", "1c", "1/3", "2/3", 0], ["Sb", "3k", 0.807, 0.193, 0.5]], "relaxed_in": "r²SCAN", "starting_structure": "a calculated one from the Open Quantum Materials Database"}, "ground_state": {"method": "r²SCAN", "program": "dft", "energy_above_hull_meV_per_atom": 13, "magnetic_order": "none"}, "notes_on_the_results": {"notes": ["The free electrons' plasma energy is 3.23 eV (3.3 across c and 3.1 along c). The mean ε₁ first rises through zero at 0.70 eV, but with an ε₂ of 27 that is too damped to count as a plasmon. The lowest zero that is sharp, or has little loss, is the plasmon at 17.02 eV.", "The mean ε₂ of the transitions between bands is already over 1 at 0.3 eV, the lowest energy that is looked at, so no onset is given. A clear window, in which it stays under 1 just above the plasmon, is looked for only where the plasmon lies under 5 eV.", "At 633 nm, depending on the polarisation, it reflects 51% across c and 53% along c, a contrast of 2 points.", "The absorption of a small sphere of it in water has no strong, clear peak between 0.5 and 5 eV, but rises to 51 μm² per μm³ by 5 eV. The sphere's plasmon needs ε₁ near −3.5 and a small ε₂.", "From 4.20 eV to 5.05 eV, ε₁ is negative for one polarisation and positive for another, and that is the widest of several such stretches. But to count as hyperbolic it has to be larger in size than ε₂ in both, and no such range is 0.05 eV wide. Within that stretch it comes nearest at 4.32 eV, where ε is 1.3 + 10i across c and −0.92 + 10i along c."]}, "run_times": {"this_property": ["r²SCAN single point with independent-particle optics (11 atoms, 396 k-points, 188 bands, k·p interpolation between the k-points): 2.3 min on 4 vCPUs (Intel Xeon)."]}}